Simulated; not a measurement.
{"formula": "BaVO2(AsO4)", "space_group": "P2_1/c", "property": "surface energy and band edges", "of": {"face": "(0 1 1)", "termination": "O, with O at 0.88 Å and BaAs at 1.29 Å beneath it as cut"}, "method": {"name": "r²SCAN on a slab, with HSE06 for the band edges that are marked so", "program": "dft", "known_error": "In our tests on ten faces, ionisation energies were on average 0.4 eV off in HSE06 and 0.8 in r²SCAN, and up to 1.1 and 1.7 too low (MgO), and seven faces' affinities 0.3 and 0.4 eV off on average, and up to 0.9 and 1.2; the surface energy is untested."}, "notes": ["The band edges are the crystal's own, and leave out the face's states in the gap.", "The cut isn't flat, but goes round some atoms.", "The cut breaks 12.8 Ba–O (2.63 to 2.88 Å) and 2.6 V–O (2.17 Å) bonds per nm², for the two new faces together.", "The slab is bare and stoichiometric. A learned potential (PET-OMat) chose its cut and starting positions, from which r²SCAN relaxed it, with its middle held. A reconstruction may have been missed.", "The remaining notes are on the crystal's structure and ground state.", "In our tests on thirteen oxides of pentavalent V, the gap in r²SCAN was from 13% narrower than the measured one to 30% wider, and more often wider."], "structure": {"cell": {"a": 5.743, "b": 10.223, "c": 8.913, "beta": 90.78}, "sites": [["Ba", "4e", 0.1443, 0.1947, 0.0869], ["V", "4e", 0.3465, 0.5908, 0.0862], ["As", "4e", 0.3461, 0.6148, 0.7198], ["O", "4e", 0.1037, 0.6381, 0.1602], ["O", "4e", 0.1063, 0.5786, 0.6229], ["O", "4e", 0.2857, 0.6761, 0.8941], ["O", "4e", 0.3092, 0.0621, 0.5225], ["O", "4e", 0.4759, 0.2273, 0.8586], ["O", "4e", 0.4876, 0.0326, 0.2345]], "relaxed_in": "r²SCAN", "starting_structure": "a calculated one from the Materials Project", "slab": {"atoms": 108, "thickness_A": 20.2, "surface_cell": {"a": 5.74, "b": 13.56, "gamma": 90.5}}}, "values": {"surface_energy_J_per_m2": 0.59, "ionisation_energy_eV": 7.45, "electron_affinity_eV": 4.42, "ionisation_energy_hse06_eV": 8.28, "electron_affinity_hse06_eV": 3.99, "gap_at_face_eV": 2.56, "filled_surface_states_above_valence_top_eV": 0.47, "tensile_surface_stress_averaged_over_directions_N_per_m": 0.5, "outer_atoms_move_out_from_slab_middle_A": {"O": -0.36}}, "ground_state": {"method": "r²SCAN", "program": "dft", "energy_above_hull_meV_per_atom": 0, "magnetic_order": "none"}, "run_times": {"this_property": ["The learned potential PET-OMat, first guess at the structure, which DFT may not use (36 atoms): 13 s on 4 vCPUs (AMD EPYC).", "The learned potential PET-OMat, screening and relaxations of candidate slabs, 5 runs: from 1.8 min (at most 128 atoms, 1 face) to 15 min (at most 128 atoms, 13 faces) on 16 vCPUs (AMD EPYC), summing to 28 min.", "r²SCAN relaxation in a fixed cell, 6 runs (6 k-points, cell with vacuum): from 53 s to 2.0 min (both of those: 108 atoms, 7 steps) on 16 vCPUs, summing to 8.1 min.", "r²SCAN single point, 11 runs: from 15 s (36 atoms, 32 k-points) to 2.6 min (108 atoms, 12 k-points, cell with vacuum) on 16 vCPUs (Intel Xeon), summing to 9.7 min.", "r²SCAN single point (36 atoms, 24 k-points): 41 s on 4 vCPUs (Intel Xeon).", "r²SCAN single point with band energies, 3 runs (108 atoms, cell with vacuum): from 2.3 min to 3.6 min (both of those: 8 k-points, bands at 22 k-points) on 16 vCPUs (Intel Xeon), summing to 9.2 min.", "r²SCAN single point with band energies, 2 runs (36 atoms, 12 k-points, bands at 1 k-point): 32 to 35 s each on 4 vCPUs (Intel Xeon).", "HSE06 single point with band energies (36 atoms, 12 k-points, bands at 3 k-points): 71 s on 16 vCPUs (Intel Xeon).", "HSE06 single point, 3 runs (72 atoms, cell with vacuum): from 2.4 min (6 k-points) to 2.8 min (3 k-points) on 16 vCPUs (Intel Xeon), summing to 7.8 min.", "Together these used 17 vCPU-hours.", "These runs were for 3 cuts of its faces together."]}}